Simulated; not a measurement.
{"title": "A matched pair for the selective deposition of Ru: Ru(EtCp)₂, with no inhibitor, on Ru(0001) and on chlorinated HfO₂", "precursor": "Ru(EtCp)₂ [bis(ethylcyclopentadienyl)ruthenium]", "co-reactant": "H₂ [hydrogen]", "series": ["Selective deposition: each precursor, with no inhibitor, on two surfaces. The first is bare Ru(0001), and the second is chlorinated monoclinic HfO₂(-111), with 2.3 terminal Cl and 6.9 bridging Cl per nm²", "Selective deposition: Ru(EtCp)₂ [bis(ethylcyclopentadienyl)ruthenium], with no inhibitor, on two surfaces. The first is bare Ru(0001), and the second is each member in turn"], "method": "Plane-wave PAW DFT, on periodic slabs. Learned potentials quenched any glass and proposed the poses and paths, and r²SCAN+rVV10 refined the lowest, so it gives the structures, bond lengths and charges. The other functionals' energies are single points on those structures, with hybrids only where the slab has a gap. A lower pose or path may exist, and only a few sorts of first reaction were searched.", "known_errors": "Such calculations failed our test of whether they predict a measured selectivity. A kinetic rule, which we fixed beforehand, turned their energies into a call of growth on one surface, on the other, or with no selectivity. It was right for 22 of 50 published cases (44%), where always saying “no selectivity” is right for 25. Of the 25 selective cases it got 6 and had 3 backwards, and it called 9 of the other 25 selective. Where all the functionals agreed it was right for 19 of 38. On 24 further cases it got 11, as does that same guess. This tests the slabs, the energies and that rule together, and says nothing of any one energy's accuracy. The simpler comparisons of rates that are given here weren't tested themselves, and neither they nor the methods' agreement should be read as a forecast of whether or where a film grows. Each surface is one small, ideal patch, which is taken to stay as it is. A rate is that of the most reactive site that was found, however scarce, so a face with few such sites can seem as reactive as one with many. Steps, grain boundaries, dirt, later reactions, the precursor's decomposition in the gas and the growth of nuclei are left out, so a ratio of first steps' rates isn't a film's selectivity. This method's transition states missed our check against measurements: r²SCAN+rVV10 put 18 of 19, mostly of small molecules on silicon and metals, lower against the gas than experiments do, and was off by 0.38 eV on average (76% of their mean size, or 3.7 decades in a rate at 250 °C), and rev-vdW-DF2 by 0.30 eV (59%). A second check judged r²SCAN+rVV10's mean errors by pass marks that we fixed beforehand. Its measurements are mostly of small molecules, and its desorptions mostly of weakly bound ones, near 200 K. The 55 free-energy barriers to desorption from metals were 22% off, mostly too high, which passes, but is no better than guessing one value for all (rev-vdW-DF2 was 30% off, mostly too low, and misses). Without Au and Ag r²SCAN+rVV10's error is 32%, which would miss. The 31 on bare oxides and graphite were 18% off, which passes (rev-vdW-DF2 was 29% off, and misses). The 20 prefactors of desorption were 1.5 decades off, mostly too high, which only just passes, but is no better than guessing one value for all. The 16 free-energy barriers to a first reaction on metals were 26% off, mostly too low, which misses (rev-vdW-DF2 was 26% off, mostly too low, and misses). The 14 free-energy barriers to a layer's decomposition on metals were 51% off, mostly too high, which misses, and is no better than guessing one value for all (rev-vdW-DF2 was 50% off, and misses). The worst was four times too high, in a perfect layer that left its fragments no free site, and 3 more layers gave no value. The 10 chances that a precursor reacts at a collision were 4.2 decades off, too high in 8, which misses, and is no better than guessing one value for all (rev-vdW-DF2 was 4.0 decades off, too high in 8, and misses). About half of those references are our estimates from the dose that saturates a face, whereas the calculation is for its best site. The 12 chances that H₂ or CH₄ reacts at a collision with a metal were 1.6 decades off, too high in 12, which passes (rev-vdW-DF2 was 1.0 decades off, too high in 10, and passes). The 43 full layers' densities were 27% off, which misses. On metals the outcome was right for 42 of 43 molecules that react on heating, and 18 of 27 that leave whole, which misses. Another 5 of its slowest cases hadn't ended. No rate was checked for a precursor of Mo, Ru or Hf, on a native oxide, or for any precursor on a layer.", "definitions": "Energies are electronic ones, in eV, with no zero-point term. A binding energy, a top and a reaction energy count from the surface and the molecule apart, and are negative where they lie lower. A reaction's top is its highest saddle, or what stands in for one, and its products may lie higher still. Its barrier is that top above the whole molecule's bound state, as it's given. No barrier was searched between that state and the gas or a path's start, so the desorption barrier is taken as the binding's size. A reaction's values are those of the site where its path was followed, and its product may lie lower at another. A table of the fastest reaction's rates takes each method's own fastest at each temperature. A star marks what is bound to the surface, and ·H a molecule or ligand that has taken up a hydrogen.", "rates": {"about": "Rates are by transition-state theory, from each named method's energies on r²SCAN+rVV10's structures, with a value for each temperature. The spread is the range of the methods' logarithms. rev-vdW-DF2 and optB88-vdW are close kin, so their agreement shows little. Gases are ideal, with their translation, rigid rotation, symmetry number and spin. Calculated vibrations are r²SCAN+rVV10's harmonic ones, of the whole molecule and of the surface's light atoms that it engages. A small imaginary one counts as real, and any under 50 cm⁻¹ is raised to that. Estimated vibrations come from a rule of ours, which turns a gas's rigid motions into soft vibrations and is fitted to calculated ones, so their prefactors are only typical ones. On 919 calculated states, most of them outside that fit, it misses the free energy's thermal part by 12% on average (about 13-fold in a rate at 280 °C), and by far more with bulky ligands, so it's shifted to match a like calculated state where there is one. Every site is taken to cover 0.2 nm², to match the calculated one, to ignore its neighbours and to trap each molecule that strikes it while it's empty. Desorption follows from that by detailed balance. “At once” marks a constant over kT/h, about 10¹³ s⁻¹, where this theory fails and no spread is given. A reaction's rate is how fast an unreacted site is converted for good, if that were its only reaction. A product can fall back until its by-product leaves, or until a further step uses it up, which is assumed to take a second. Only the time that a site spends unreacted is counted, so a rate can exceed that step's. An H atom that splits off an arriving molecule on a metal is assumed not to return. The rate includes the wait for a molecule, so it can't exceed the collisions, and methods that all reach that limit may still differ on the barrier. Tunnelling, other conformers and a weakly bound molecule's free gliding are left out, so the spread isn't the whole error. These are single steps on an ideal face, and not rates of growth.", "celsius": [150, 250, 350], "pressures_Pa": {"precursor": 10, "co-reactant": 100}}, "surfaces": {"Ru(0001)": {"is": "bare Ru(0001)", "work_function_eV": {"r²SCAN+rVV10": 5.15}}, "chlorinated HfO₂": {"is": "chlorinated monoclinic HfO₂(-111), with 2.3 terminal Cl and 6.9 bridging Cl per nm²", "note": "Its Cl are crowded, as close as about 3 Å, so taking one off also releases strain.", "slab's_band_edges_from_the_vacuum_eV": {"r²SCAN+rVV10": {"highest_filled": -7.85, "lowest_empty": -4.2}, "HSE06-D3(BJ)": {"highest_filled": -8.45, "lowest_empty": -3.81}}}}, "precursor_on_the_clean_surfaces": {"Ru(0001)": {"cell": "1.01 nm², 64 atoms before the gas, 3×3 k-points and 510 eV", "doubts": ["Some of these results are doubtful; see the notes after them."], "whole_molecule": {"held_by": "3 bonds between its Ru and the face's Ru and 5 bonds between its C and the face's Ru", "shortest_distances_Å": {"its Ru to the face's Ru": 2.56, "its C to the face's Ru": 2.14}, "its_most_stretched_bond": "Ru–C, by 114%", "bader_charge_of_the_bound_molecule_e": -0.38, "binding_energy_eV": {"r²SCAN+rVV10": -3.15, "rev-vdW-DF2": -2.7, "optB88-vdW": -2.62, "spread": "0.53 eV (17%)"}, "vibrations": "calculated", "desorption": {"log10_prefactor_per_second_at_250_C": 18.1, "log10_rate_constant_per_second": {"r²SCAN+rVV10": [-20.3, -13.0, -8.0], "rev-vdW-DF2": [-15.0, -8.6, -4.3], "optB88-vdW": [-14.0, -7.9, -3.7], "spread": [6.3, 5.1, 4.3]}}}, "fastest_reaction_by_r²SCAN+rVV10_at_250_C": {"equation": "Ru(EtCp)₂ → C₁₄H₁₇Ru* + H*, by C–H scission", "doubts": ["Its top is the highest structure on the lowest way through all that DFT's search calculated, and may be no true saddle.", "Some of these results are doubtful; see the notes after them."], "sort": "scission of one of its C–H bonds", "lengths_at_its_top_Å": {"C–H, parting": 1.44}, "bader_charge_of_the_gas's_atoms_at_its_end_e": -0.59, "barrier_eV": {"r²SCAN+rVV10": 0.21, "rev-vdW-DF2": 0.18, "optB88-vdW": 0.22, "spread": "0.04 eV (19%)"}, "reaction_energy_eV": {"r²SCAN+rVV10": -3.94, "rev-vdW-DF2": -3.44, "optB88-vdW": -3.31, "spread": "0.63 eV (16%)"}, "vibrations": "calculated", "log10_prefactor_per_second_at_250_C": 13.0, "notes_on_the_results": {"doubts": ["An approximate top stands in for its transition state, so its rate is rough.", "On its path the molecule comes near its periodic image, so the values include that contact."]}}, "log10_rate_of_the_fastest_reaction_per_site_per_second": {"r²SCAN+rVV10": [4.2, 4.1, 4.1], "rev-vdW-DF2": [4.2, 4.1, 4.1], "optB88-vdW": [4.2, 4.1, 4.1], "spread": [0.0, 0.0, 0.0]}, "other_reactions": [{"equation": "Ru(EtCp)₂ → Ru(EtCp)* + EtCp*", "no_result": "DFT followed it, but its top, its product or its rate was unsound, so its values are left out. As calculated it wasn't clearly faster than those that are given, though it might be."}], "notes_on_the_results": {"doubts": ["The bound molecule comes within 2.3 Å of its periodic image, so its energy includes that contact.", "The bound molecule has a bond far longer than in the gas (Ru–C, by 114%), so it's only loosely called whole. Its binding, and the barriers that count from it, are those of a molecule that has already opened or partly come apart."]}}, "chlorinated HfO₂": {"cell": "1.31 nm², 120 atoms before the gas, 1×1 k-points and 540 eV", "whole_molecule": {"held_by": "no bond or hydrogen bond, going by distances", "shortest_distances_Å": {"its C to the face's Cl": 3.13}, "bader_charge_of_the_bound_molecule_e": 0.01, "binding_energy_eV": {"r²SCAN+rVV10": -0.72, "rev-vdW-DF2": -0.63, "optB88-vdW": -0.88, "HSE06-D3(BJ)": -0.86, "spread": "0.25 eV (35%)"}, "vibrations": "calculated", "desorption": {"log10_prefactor_per_second_at_250_C": 17.4, "log10_rate_constant_per_second": {"r²SCAN+rVV10": [10.2, 11.6, 12.5], "rev-vdW-DF2": [11.2, 12.4, "at once"], "optB88-vdW": [8.3, 10.1, 11.2], "HSE06-D3(BJ)": [8.5, 10.2, 11.4], "spread": [2.9, 2.3, null]}}}, "reactions": "None was found, of the sorts that are searched."}}, "co_reactant_on_the_clean_surface": {"Ru(0001)": {"cell": "1.01 nm², 64 atoms before the gas, 3×3 k-points and 510 eV", "doubts": ["Some of these results are doubtful; see the notes after them."], "whole_molecule": {"held_by": "2 bonds between its H and the face's Ru", "shortest_distances_Å": {"its H to the face's Ru": 1.7}, "its_most_stretched_bond": "H–H, by 28%", "bader_charge_of_the_bound_molecule_e": -0.07, "binding_energy_eV": {"r²SCAN+rVV10": -0.68, "rev-vdW-DF2": -0.51, "optB88-vdW": -0.43, "spread": "0.25 eV (37%)"}, "vibrations": "calculated", "desorption": {"log10_prefactor_per_second_at_250_C": 14.7, "log10_rate_constant_per_second": {"r²SCAN+rVV10": [7.1, 8.5, 9.5], "rev-vdW-DF2": [9.1, 10.2, 10.9], "optB88-vdW": [10.1, 11.0, 11.6], "spread": [3.0, 2.5, 2.1]}}}, "fastest_reaction_by_r²SCAN+rVV10_at_250_C": {"equation": "H₂ → H* + H*", "doubts": ["Some of these results are doubtful; see the notes after them."], "sort": "scission of its H–H bond", "lengths_at_its_top_Å": {"H–H, parting": 1.17}, "bader_charge_of_the_gas's_atoms_at_its_end_e": -0.56, "barrier_eV": {"r²SCAN+rVV10": 0.02, "rev-vdW-DF2": 0.03, "optB88-vdW": 0.04, "spread": "0.02 eV"}, "top_eV": {"r²SCAN+rVV10": -0.66, "rev-vdW-DF2": -0.48, "optB88-vdW": -0.38, "spread": "0.28 eV (42%)"}, "reaction_energy_eV": {"r²SCAN+rVV10": -1.38, "rev-vdW-DF2": -1.17, "optB88-vdW": -1.04, "spread": "0.34 eV (25%)"}, "vibrations": "calculated", "notes_on_the_results": {"doubts": ["By r²SCAN+rVV10 at 250 °C its H could return within a second, so its rate holds only if that H is carried off."]}}, "log10_rate_of_the_fastest_reaction_per_site_per_second": {"r²SCAN+rVV10": [6.3, 6.2, 6.2], "rev-vdW-DF2": [6.3, 6.2, 6.2], "optB88-vdW": [6.3, 6.2, 6.2], "spread": [0.0, 0.0, 0.0]}, "notes_on_the_results": {"doubts": ["The bound molecule has a bond far longer than in the gas (H–H, by 28%), so it's only loosely called whole."]}}}, "comparison": {"about": "These are calculated steps on ideal slabs, and no forecast of whether or where a film grows, even where the methods agree. A rule that we built on such steps called 22 of 50 published cases of selective deposition rightly (44%), where always saying “no selectivity” gets 25. What follows comes from the same states as the rates above. The precursor's uptake is how often an empty site gains it for at least a second. Where the bound molecule stays that long, every collision is assumed to count, less any that a calculated saddle before that state turns back. Otherwise it's the collisions times the chance of its likeliest reaction that leaves its central atom there. It has a range where a product can fall back or carry that atom off, or where the whole molecule, if it ignored its neighbours, would fill most sites but leaves within a second, as the further step that uses that state up takes a second or no time. Where r²SCAN+rVV10 has a by-product leave within that second, its calculated exit is the further step, and gives no range.", "at_250_C": "By r²SCAN+rVV10, on Ru(0001) the precursor binds by 3.2 eV and stays, and is assumed to be taken up at every collision, which is an upper limit, as any barrier on its way in is left out. On Ru(0001) its bound state already has a bond far longer than in the gas, and so is partly reacted. On chlorinated HfO₂ the precursor soon desorbs, and has no reaction, as far as our few DFT runs show, that leaves its central atom there."}}